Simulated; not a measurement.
{"formula": "Mn2AuGa", "space_group": "P4/mmm", "property": "orbital make-up of the electronic states", "method": {"name": "r²SCAN, with Löwdin's projections of the states", "program": "our DFT code", "known_error": "In our tests on 61 crystals, our DFT code and VASP agreed within 0.05 eV on a centre and 1 point on a share nine times in ten, but another choice of orbitals often changes a share by 10 to 60% of itself, and typically moves a centre by 0.1 eV, or by 0.3 for an early metal's d and 0.7 for a metal's p."}, "notes": ["Our DFT code projects the states on free atoms' orbitals, made orthogonal by Löwdin's method, and our own script averages over energy, so counts and shares are approximate.", "A shell's centre is the mean energy of the middle 80% of its filled states, over all its element's atoms, and its marks are the means around their 10% and 90% points. Its count includes its share of the bonds, so a formally empty shell has one too.", "Energies are from the Fermi level, and states are counted down to −12 eV, or −17 for Ga 4s and Ga 4p. A shell may have gaps between its marks, so its centre is a mean and needn't be a level. Weight in a distant band can pull a mark far out, and the centre too.", "Densities of states are of both spins, and are converged to about 5%, except beside narrow peaks and in dips. Those at the Fermi level are averaged over about 0.1 eV, so beside a steep edge they take in its tail.", "The rest of the states lies in shells that aren't named, such as most elements' outer s, or in no orbital, as between the atoms. Most metals' empty p shells aren't projected on, so their neighbours' counts and shares take in part of that weight.", "These states are calculated without spin–orbit coupling, which would split Au 5d.", "The remaining notes are on the crystal's structure and ground state.", "r²SCAN can give a metal moments that are too large, or that the real one lacks, and can choose the wrong order.", "r²SCAN's large moments on Mn made several metals' volumes over 5% too large in our tests."], "structure": {"cell": {"a": 4.081, "c": 3.719}, "sites": [["Mn", "2e", 0, 0.5, 0.5], ["Au", "1a", 0, 0, 0], ["Ga", "1c", 0.5, 0.5, 0]], "relaxed_in": "r²SCAN", "starting_structure": "a calculated one from the Alexandria database"}, "values": {"filled_shells": {"Mn 3d": {"electrons_per_atom": 5.6, "centre_eV": -3.28, "lower_mark_eV": -5.3, "upper_mark_eV": -1.5}, "Au 5d": {"electrons_per_atom": 9.6, "centre_eV": -5.58, "lower_mark_eV": -6.6, "upper_mark_eV": -3.5}, "Ga 4s": {"electrons_per_atom": 1.4, "centre_eV": -6.83, "lower_mark_eV": -9.4, "upper_mark_eV": -1.7}, "Ga 4p": {"electrons_per_atom": 2.8, "centre_eV": -3.64, "lower_mark_eV": -7.2, "upper_mark_eV": -0.6}}, "states_at_the_fermi_level_per_eV_per_atom": 0.36, "mean_states_per_eV_per_atom_in_ranges_from_the_fermi_level": {"−1.5 to 0 eV": 0.43, "−0.3 to 0 eV": 0.42, "0 to 0.3 eV": 0.39, "0 to 1.5 eV": 0.7}, "shares_at_the_fermi_level_percent": {"Mn 3d": 52, "Ga 4p": 22, "Au 5d": 5, "Ga 4s": 5, "the rest": 16}, "states_at_the_fermi_level_per_eV_per_atom_of_its_element": {"Mn 3d": 0.38, "Au 5d": 0.079, "Ga 4s": 0.067, "Ga 4p": 0.32}}, "ground_state": {"method": "r²SCAN", "program": "our DFT code", "energy_above_hull_meV_per_atom": 25, "magnetic_order": "antiferromagnetic"}, "notes_on_the_results": {"notes": ["Within 1.5 eV of the Fermi level the density of states, per eV and atom and averaged over about 0.1 eV, is highest (1.18) at +0.95 eV. Within 1.5 eV of the Fermi level it is lowest (0.33) at −1.40 eV."]}, "run_times": {"this_property": ["Our DFT code, r²SCAN single point with density of states (16 atoms, 250 k-points, 1,152-point k-mesh for the density of states, spin-polarised): 70 s on 16 vCPUs (Intel Xeon)."]}}